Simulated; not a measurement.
{"formula": "Li8Nd7Ge10", "space_group": "Cmmm", "property": "Bader charges", "method": {"name": "r²SCAN, with Bader's analysis of the density", "program": "our DFT code", "known_error": "In our tests on ten compounds of lanthanides with 4f in the core, our DFT code's charge on the lanthanide was 0.03 to 0.08 e higher than VASP's, and no other element's differed by more."}, "notes": ["Sites are numbered by element in the order of the structure's list, and are given only where an element's atoms differ by 0.05 e or more.", "A Bader charge is not an oxidation state: in a salt it's usually smaller, and in an alloy it also counts how the atoms share the space.", "Our own script averages the atoms' charges, and gives any maximum of the density on a bond between two like atoms of a non-metal or metalloid to those atoms.", "Electrons between the atoms, as in an electride, count as an atom's unless the density has a maximum there.", "The remaining notes are on the crystal's structure and ground state.", "Nd is calculated as trivalent, with its 4f electrons held in the core, so their moment and levels are left out. Its PAW file is pslibrary's, regenerated with an added f projector that was set by agreement with VASP."], "values": {"mean_charges_e": {"Li": 0.83, "Nd": 1.42, "Ge": -1.66}, "charges_of_unlike_sites_e": {"Nd1": 1.48, "Nd2": 1.39, "Nd3": 1.38, "Nd4": 1.45, "Ge1": -1.62, "Ge2": -2.22, "Ge3": -2.22, "Ge4": -1.12}, "mean_basin_volumes_Å3": {"Li": 3.5, "Nd": 22.1, "Ge": 32.8}}, "structure": {"cell": {"a": 6.894, "b": 33.477, "c": 4.429}, "sites": [["Li", "8p", 0.1882, 0.3568, 0], ["Li", "8q", 0.1904, 0.0753, 0.5], ["Nd", "2a", 0, 0, 0], ["Nd", "4i", 0, 0.4423, 0], ["Nd", "4j", 0, 0.1608, 0.5], ["Nd", "4j", 0, 0.2795, 0.5], ["Ge", "4h", 0.3163, 0, 0.5], ["Ge", "4i", 0, 0.0938, 0], ["Ge", "4j", 0, 0.3733, 0.5], ["Ge", "8p", 0.1818, 0.2156, 0]], "relaxed_in": "r²SCAN", "starting_structure": "a measured one from the Crystallography Open Database"}, "ground_state": {"method": "r²SCAN", "program": "our DFT code", "energy_above_hull_meV_per_atom": 0, "magnetic_order_without_4f_moments": "none"}, "run_times": {"this_property": ["Our DFT code, r²SCAN single point with Bader charges (25 atoms, 160 k-points): 30 s on 16 vCPUs (AMD EPYC)."]}}